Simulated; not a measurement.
{"material": "amorphous Hf₄₈Si₃₅Al₁₇ oxide", "nominal_atomic_percent": {"Al": 5.83, "Hf": 16.47, "O": 65.69, "Si": 12.01}, "how_its_cells_were_made": "The learned potential PET-MAD-S 1.6 cooled 6 melts of about 100 atoms (starting temperature 4000 to 4400 K) at 88 to 98 K/ps, with its pressure corrected to DFT's, to 45% of their starting temperature, and then to 300 K in a few ps. VASP, in r²SCAN+rVV10 without spin, then relaxed each glass's atoms and volume at 0 K. Springs kept the hot anions from pairing. So fast a quench leaves more disorder than a real glass has, and the composition may really crystallise or unmix.", "cells": 6, "density": {"method": "The volume that VASP's r²SCAN+rVV10 gave after the learned potential's quench.", "known_error": "It was 4% from the measured density (root mean square) in 45 oxide glasses and dense films.", "g_per_cm3": 5.94}, "thermal_conductivity": {"method": "Calculated by the harmonic theory of Allen and Feldman, in r²SCAN+rVV10 without spin, by our plane-wave PAW DFT code. That relaxed each cell's atoms again at its volume, to 0.003 eV/Å, and found its force constants by perturbation theory, at 500 eV and Γ. They were interpolated to 4×4×4 wavevectors, with the long-ranged forces of the Born charges. A mode's diffusivity sums its couplings to the others by the heat flux, and we gave that sum's delta function a Gaussian's standard deviation of 1.3 to 1.4 meV, which is four spacings of the lower half of the modes. The modes have Bose–Einstein statistics, and the structure is frozen at every temperature. Anharmonicity, the long free paths of sound waves, any electrons' heat and a film's interfaces are left out.", "known_error": "It usually reads low, and it failed its check on films. For about 55 bulk oxide glasses at room temperature, it gave a median 0.8 of the measured value, and 0.65 to 1.1 for eight in ten. About a quarter of those were measured as diffusivities, which we multiplied by our own heat capacities. For 19 oxide and nitride films the median was 0.8 too, but that range was 0.5 to 1.6, and it predicted the changes between one laboratory's films no better than assuming none. In–Zn and In–Ga–Zn oxides read 0.45 to 0.75, and no oxide of Hf or Zr could be checked. Other temperatures are nearly unchecked, and the cold values can be much lower still, as Si₃N₄'s was at 100 K.", "numerical_tests": "In tests on three to fourteen oxide cells each, other k-points, a higher cutoff or HSE06 moved the value at 300 K by under 2%. Twice the atoms moved Al₂O₃'s by 2%, and SiO₂'s by −1 ± 8%. VASP's force constants, with our own sum, agreed within 3% in two cells.", "at_300_k_w_per_m_k": 0.7, "its_standard_error_over_the_cells": 0.02, "by_cell_at_300_k_w_per_m_k": {"1": 0.652, "2": 0.613, "3": 0.779, "4": 0.731, "5": 0.717, "6": 0.709}, "thermal_diffusivity_at_300_k_mm2_per_s": 0.311, "by_temperature_w_per_m_k": {"100 K": 0.338, "150 K": 0.471, "200 K": 0.571, "250 K": 0.645, "300 K": 0.7, "400 K": 0.774, "500 K": 0.818, "600 K": 0.846}}, "minimum_thermal_conductivity": {"method": "Cahill and Pohl's formula, for comparison, with the speeds of sound from Voigt's averages of VASP's r²SCAN+rVV10 elastic constants. For those a learned potential proposed how the ions follow a strain.", "known_error": "For about 75 oxides and nitrides, the value at 300 K was a median 1.0 times the measured one, and 0.7 to 1.6 for eight in ten. Such cells' Young's moduli average about a fifth under the measured ones, so the speeds are probably a tenth low.", "longitudinal_and_transverse_speeds_km_per_s": [4.98, 2.72], "at_300_k_w_per_m_k": 0.96, "at_high_temperature_w_per_m_k": 1.1}, "thermodynamics": {"method": "Our harmonic sums over the same r²SCAN+rVV10 modes of our DFT code, at constant volume.", "known_error": "They weren't checked against measurements. They leave out anharmonicity, expansion, the glass transition and the configurational entropy.", "heat_capacity_j_per_g_k": {"100 K": 0.146, "150 K": 0.223, "200 K": 0.287, "250 K": 0.338, "300 K": 0.378, "400 K": 0.435, "500 K": 0.47, "600 K": 0.492}, "vibrational_entropy_at_300_k_j_per_k_and_mole_of_atoms": 17.1, "zero_point_energy_mev_per_atom": 84.2}, "vibrations": {"method": "Our sums over the same harmonic r²SCAN+rVV10 modes and Allen–Feldman diffusivities of our DFT code, with the cells pooled. A participation ratio is 1 where all atoms share a mode's energy equally.", "known_error": "They weren't checked against measurements. In four cells of various glasses, VASP's wavenumbers agreed within about 5 cm⁻¹ (root mean square). So small a cell describes the lowest band poorly, and overstates a localised mode's participation ratio.", "columns": ["per cent of the modes", "their mean diffusivity in mm²/s", "per cent of the conductivity at 300 K", "their mean participation ratio at Γ", "per cent of the infrared intensity at Γ, by the Born charges of every cell"], "by_wavenumber_per_cm": {"0 to 100": [7.8, 0.552, 20.0, 0.19, 0.5], "100 to 200": [15.3, 0.357, 24.8, 0.3, 3.1], "200 to 300": [13.6, 0.294, 16.8, 0.39, 7.5], "300 to 400": [13.2, 0.279, 13.9, 0.37, 10.8], "400 to 500": [11.8, 0.261, 10.1, 0.34, 12.8], "500 to 600": [10.6, 0.227, 6.6, 0.29, 12.9], "600 to 700": [7.0, 0.23, 3.6, 0.22, 9.8], "700 to 800": [5.4, 0.174, 1.7, 0.17, 8.3], "800 to 900": [4.8, 0.152, 1.0, 0.12, 9.8], "900 to 1000": [4.8, 0.126, 0.6, 0.1, 9.9], "1000 to 1100": [4.1, 0.203, 0.7, 0.1, 10.3], "1100 to 1200": [1.4, 0.14, 0.1, 0.05, 3.7], "1200 to 1300": [0.2, 0.05, 0.0, 0.02, 0.6]}}, "dielectric_response": {"method": "Perturbation theory in r²SCAN+rVV10 by our DFT code, on a shifted 2×2×2 mesh, with the ions' part from the harmonic modes at Γ. One soft mode can dominate that part in a cell, so these are medians over every cell.", "known_error": "These weren't themselves checked against measurements. In 356 oxide cells both constants were a median 2% above those of a method in VASP, whose static constant erred by about 25% against measured oxides. That one was 1.6 to 1.8 times too high for five of nine films with much La or Zr, and only 0.4 to 0.6 of the four highest measured constants, those of Nb₂O₅, SrTa₂O₆, LaLuO₃ and a bismuth borate.", "electronic_dielectric_constant": 3.31, "static_dielectric_constant": 10.5, "mean_born_charges_e": {"Al": 2.94, "Hf": 4.67, "O": -2.05, "Si": 3.45}}, "run_times": ["r²SCAN+rVV10 relaxation, perturbation theory with a field and Allen–Feldman sums in our DFT code, 6 runs (99 to 102 atoms): 538 to 811 s each on 16 vCPUs (AMD EPYC)."]}